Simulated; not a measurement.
{"formula": "GaAlN2", "space_group": "I-42d", "property": "band gap", "method": {"name": "HSE06, without phonons or spin–orbit coupling, but for the values that name the coupling", "program": "dft"}, "caution": "The crystal's structure or ground state is in some doubt; see the notes after the results.", "values": {"band_gap_eV": 4.23, "gap_type": "direct", "valence_top_at": "Γ", "conduction_bottom_at": "Γ", "least_direct_gap_eV": 4.23, "band_gap_with_spin_orbit_eV": 4.23}, "structure": {"cell": {"a": 4.432, "c": 8.871}, "sites": [["Ga", "4a", 0, 0, 0], ["Al", "4b", 0, 0, 0.5], ["N", "8d", 0.2626, 0.25, 0.125]], "relaxed_in": "r²SCAN", "starting_structure": "a calculated one from the Alexandria database"}, "ground_state": {"method": "r²SCAN", "program": "dft", "energy_above_hull_meV_per_atom": 14, "band_gap_eV": 3.43, "magnetic_order": "none"}, "notes_on_the_results": {"notes": ["Spin–orbit coupling doesn't change the gap in r²SCAN on this structure, and so is taken not to change HSE06's.", "The remaining notes are on the crystal's structure and ground state.", "Another structure of this formula, one from the Materials Project in space group P3m1, lies 6 meV per atom below the crystal."], "on_the_method": {"known_error": "In our tests on crystals other than halides to which it gave 4 to 6 eV, HSE06 missed 14 measured band gaps by 0.4 eV on average, nearly always too narrow, and 28 edges of absorption by as much, either way."}}, "run_times": {"this_property": ["HSE06 single point with band energies (8 atoms, 75 k-points, bands at 1 k-point): 11 s on 16 vCPUs (AMD EPYC).", "r²SCAN+SOC single point with band energies (8 atoms, 5×5×5 k-mesh, with a search for the band edges over many further k-points): 8 s on 16 vCPUs (AMD EPYC).", "Together these used 5.1 vCPU-minutes.", "Of these, the runs added for a study of the band edges with spin–orbit coupling (methods run: r²SCAN+SOC) used 2.1 vCPU-minutes.", "A calculation may also rest on runs that weren't added for it."]}}